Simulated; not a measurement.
{"formula": "ZrAgZn17", "space_group": "R3m", "property": "relaxed structure and formation energy", "method": {"name": "r²SCAN", "program": "dft", "known_error": "On alloys and other crystals with few anions or none in our tests, it missed measured formation enthalpies by 0.05 eV per atom and volumes by 1.5% on average. Its competing phases and elements may have used any of our builds. Put on one zero, their energies agreed within 0.13 meV per atom in nine of ten, but about one magnetic run in fifty ended in another state."}, "notes": ["A learned potential took the relaxation's first steps, and DFT finished it. No distortion of lower symmetry was looked for, except any that an order of spins or orbitals brings, so the crystal may be unstable against one.", "The hull is built from a list of measured and predicted phases of these elements, in the same method. Most of those were relaxed by a learned potential and then loosely by DFT, which in a few left the potential's cell as it was.", "In our tests the cohesive energies of 22 transition metals missed by 0.4 eV per atom on average, and a compound carries its elements' errors in proportion.", "The states at the Fermi level are averaged over about 0.1 eV.", "A label such as Zn1 counts that element's sites, in the structure's order.", "The formation energy is relative to ω-Zr (lower in r²SCAN than its usual form), fcc Ag and hcp Zn.", "Our list of phases has no other structure of this formula, so none was compared."], "values": {"formation_energy_eV_per_atom": -0.088, "energy_above_hull_meV_per_atom": 26, "cohesive_energy_eV_per_atom": 1.86, "band_gap_eV": 0.0, "states_at_fermi_level_per_eV_per_atom": 0.23, "unenhanced_sommerfeld_coefficient_mJ_per_K2_per_mol_of_atoms": 0.54, "density_g_per_cm3": 7.64, "volume_Å3_per_atom": 14.98, "magnetic_order": "none", "dimensions_of_bonding": 3, "is_polar": true, "nearest_neighbours_Å": {"Zn–Zn": 2.49, "Ag–Zn": 2.72, "Zr–Zn": 3.01}, "neighbours": {"Zr": "19 Zn at 3.01 to 3.42 Å and 1 Ag at 3.40 Å", "Ag": "12 Zn (3 at 2.72, 3 at 2.79 and 6 at 3.09 Å) and 1 Zr at 3.40 Å", "Zn1": "13 Zn at 2.58 to 3.02 Å", "Zn2": "13 Zn (7 at 2.58 to 2.69 and 6 at 3.02 Å) and 1 Zr at 3.01 Å", "Zn3": "9 Zn at 2.49 to 2.78 Å, 1 Ag at 2.79 Å and 1 Zr at 3.20 Å", "Zn4": "9 Zn (4 at 2.49, 2 at 2.64 and 3 at 2.69 Å), 1 Ag at 2.72 Å and 2 Zr at 3.22 and 3.42 Å [icosahedron]", "Zn5": "10 Zn at 2.49 to 2.67 Å and 1 Zr at 3.22 Å", "Zn6": "11 Zn at 2.56 to 3.22 Å, 1 Zr at 3.04 Å and 1 Ag at 3.09 Å"}, "lowest_mixture_of_other_formulas": [{"formula": "ZrZn12", "space_group": "I4/mmm", "share_of_atoms": 0.684, "formation_energy_eV_per_atom": -0.151, "structure_is_from": "Alexandria"}, {"formula": "AgZn5", "space_group": "P-62m", "share_of_atoms": 0.316, "formation_energy_eV_per_atom": -0.032, "structure_is_from": "OQMD"}], "energy_above_that_mixture_meV_per_atom": 26}, "structure": {"cell": {"a": 8.677, "c": 13.098}, "sites": [["Zr", "3a", 0, 0, -0.0001], ["Ag", "3a", 0, 0, 0.2597], ["Zn", "3a", 0, 0, 0.5732], ["Zn", "3a", 0, 0, 0.7701], ["Zn", "9b", 0.1629, 0.8371, 0.1577], ["Zn", "9b", 0.1669, 0.8331, 0.8452], ["Zn", "9b", 0.1685, 0.8315, 0.5096], ["Zn", "18c", 0.0238, 0.3475, 0.3379]], "relaxed_in": "r²SCAN", "before_relaxation": {"source": "a calculated one from the Alexandria database", "space_group": "R3m", "cell": {"a": 8.795, "c": 13.338}, "sites": [["Zr", "3a", 0, 0, 0], ["Ag", "3a", 0, 0, 0.2601], ["Zn", "3a", 0, 0, 0.5729], ["Zn", "3a", 0, 0, 0.769], ["Zn", "9b", 0.1628, 0.8372, 0.1587], ["Zn", "9b", 0.167, 0.833, 0.843], ["Zn", "9b", 0.1687, 0.8313, 0.5113], ["Zn", "18c", 0.02, 0.3411, 0.3382]]}}, "notes_on_the_results": {"notes": ["No lower state came from starting with parallel or opposed spins."]}, "run_times": {"relaxation_and_ground_state": ["The learned potential PET-MAD, first guess at the structure, which DFT may not use (19 atoms): 16 s on 4 vCPUs (AMD EPYC).", "r²SCAN single point, 6 runs (19 atoms): from 36 s (112 k-points, light settings) to 76 s (112 k-points, spin-polarised, light settings) on 4 vCPUs (Intel Xeon), summing to 5.6 min.", "r²SCAN single point, 3 runs: from 19 s (38 atoms, 4×4×4 k-mesh, spin-polarised, light settings) to 93 s (38 atoms, 64 k-points, spin-polarised, light settings) on 16 vCPUs, summing to 2.2 min.", "r²SCAN relaxation, 2 runs (19 atoms): 14 s (175 k-points, 5 steps) and 21 s (400 k-points, 4 steps) on 16 vCPUs (AMD EPYC).", "r²SCAN single point with band energies (19 atoms, 175 k-points, bands at 98 k-points): 38 s on 16 vCPUs (Intel Xeon).", "Together these used 78 vCPU-minutes."]}}